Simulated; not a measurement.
{"formula": "Y2GeSi", "space_group": "Amm2", "property": "plasma frequency and Fermi velocity", "method": {"name": "r²SCAN", "program": "The DFT code and BoltzTraP2 26.3.1", "known_error": "In our tests on 28 metals, its plasma frequencies missed the measured ones by 13% in the median and were mostly too high, most of all in the magnets Fe and FeSn, at 1.7 and 2.6 times the measured."}, "notes": ["BoltzTraP2 interpolated the bands from 385 irreducible k-points. The sums over the Fermi surface are at 300 K, without spin–orbit coupling. The plasma frequency is Drude's, unscreened. All electrons are taken to have one mean free path λ, which isn't calculated. Correlations that make electrons heavier are left out."], "values": {"plasma_frequency_eV": 3.83, "rms_fermi_velocity_1e5_m_per_s": 5.31, "resistivity_times_mean_free_path_1e-16_ohm_m2": 18.4, "lowest_plasma_frequency_eV": 1.99, "highest_plasma_frequency_eV": 5.63, "resistivity_times_mean_free_path_along_best_axis_1e-16_ohm_m2": 8.34, "resistivity_times_mean_free_path_along_worst_axis_1e-16_ohm_m2": 68.3}, "structure": {"cell": {"a": 3.894, "b": 4.289, "c": 10.638}, "sites": [["Y", "2a", 0, 0, 0], ["Y", "2b", 0.5, 0, 0.2794], ["Ge", "2a", 0, 0, 0.7186], ["Si", "2b", 0.5, 0, 0.5584]], "relaxed_in": "r²SCAN", "starting_structure": "a calculated one from the Open Quantum Materials Database"}, "ground_state": {"method": "r²SCAN", "program": "dft", "energy_above_hull_meV_per_atom": 7, "magnetic_order": "none"}, "notes_on_the_results": {"notes": ["The plasma frequency is 5.63 eV along a, 2.89 along c and 1.99 along b, with a root mean square of 3.83. On their own k-mesh, these sums have 0.44 states per eV and atom at the Fermi level.", "The resistivity times λ is 8.34 × 10⁻¹⁶ Ω m² along a, 34.7 along c and 68.3 along b, with a harmonic mean of 18.4."]}, "run_times": {"this_property": ["r²SCAN single point with band energies, 3 runs (4 atoms, 480 k-points): from 23 s (bands at 161 k-points) to 28 s (bands at 320 k-points) on 4 vCPUs (AMD EPYC), summing to 77 s.", "BoltzTraP2, band interpolation and Boltzmann transport, 2 runs (4 atoms, 3 bands): 4 s (161 irreducible k-points) and 5 s (385 irreducible k-points) on 4 vCPUs (AMD EPYC).", "Together these used 5.7 vCPU-minutes."]}}